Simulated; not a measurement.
{"formula": "Na2CuF4", "space_group": "P2_1/c", "property": "infrared spectrum", "method": {"name": "r²SCAN, from the harmonic vibrations at Γ and the Born charges, with those charges from Berry phases, and with the electronic permittivity in HSE06", "program": "dft", "known_error": "In our tests of r²SCAN on 200 measured infrared and Raman lines of 41 crystals, half of the frequencies were within 1.6% and nine in ten within 7%, soft ones worst, but no intensity was compared with a measurement; none of those tests was on a magnet."}, "notes": ["In our tests HSE06's electronic permittivity was 5% below the measured one in MnO, and 7 to 25% below PBEsol+U's in four oxides.", "By symmetry, the optical modes are 9Ag + 9Bg, seen in Raman spectra alone; and 11Au + 10Bu, seen in infrared spectra alone.", "Only a few kinds of bond are examined in naming a mode's motion, so it may also stretch others.", "The lines are at their harmonic, transverse frequencies. Stability away from Γ wasn't calculated. Intensities are areas, averaged over directions and for a mole of the formula as it's written. A relative one has the largest as 100, and is null where symmetry forbids the line. Brackets give the direction of the field that is absorbed. Only the main shares of the kinetic energy are given.", "The remaining notes are on the crystal's structure and ground state.", "r²SCAN can choose the wrong magnetic order, or give one to a crystal that really has none."], "caution": "The crystal's structure or ground state is in some doubt; see the notes after the results.", "values": {"infrared_active_lines": 21, "strongest_line_cm-1": 431, "its_intensity_km_per_mol": 225, "total_intensity_km_per_mol": 1105, "highest_polar_longitudinal_frequency_cm-1": 546, "lines": [{"frequency_cm-1": 89, "symmetry": "Au (∥ b)", "relative_intensity": 3, "raman_active": false, "kinetic_energy": "Cu 58%, F 36%", "motion": "shifts CuF₄ groups"}, {"frequency_cm-1": 92, "symmetry": "Ag", "relative_intensity": null, "raman_active": true, "kinetic_energy": "Na 59%, F 41%"}, {"frequency_cm-1": 101, "symmetry": "Au (∥ b)", "relative_intensity": 3, "raman_active": false, "kinetic_energy": "Cu 57%, F 38%", "motion": "shifts CuF₄ groups"}, {"frequency_cm-1": 110, "symmetry": "Ag", "relative_intensity": null, "raman_active": true, "kinetic_energy": "F 66%, Na 34%", "motion": "turns CuF₄ groups"}, {"frequency_cm-1": 117, "symmetry": "Bu (⊥ b)", "relative_intensity": 9, "raman_active": false, "kinetic_energy": "Cu 56%, F 40%", "motion": "shifts CuF₄ groups"}, {"frequency_cm-1": 130, "symmetry": "Bu (⊥ b)", "relative_intensity": 2, "raman_active": false, "kinetic_energy": "Na 74%, F 18%"}, {"frequency_cm-1": 150, "symmetry": "Bu (⊥ b)", "relative_intensity": 9, "raman_active": false, "kinetic_energy": "Na 53%, Cu 28%, F 20%"}, {"frequency_cm-1": 151, "symmetry": "Bg", "relative_intensity": null, "raman_active": true, "kinetic_energy": "F 84%, Na 16%", "motion": "turns CuF₄ groups"}, {"frequency_cm-1": 162, "symmetry": "Au (∥ b)", "relative_intensity": 9, "raman_active": false, "kinetic_energy": "Na 86%"}, {"frequency_cm-1": 163, "symmetry": "Bg", "relative_intensity": null, "raman_active": true, "kinetic_energy": "Na 94%"}, {"frequency_cm-1": 174, "symmetry": "Ag", "relative_intensity": null, "raman_active": true, "kinetic_energy": "Na 69%, F 31%"}, {"frequency_cm-1": 174, "symmetry": "Au (∥ b)", "relative_intensity": 5, "raman_active": false, "kinetic_energy": "F 38%, Na 36%, Cu 26%", "motion": "bends CuF₄ groups"}, {"frequency_cm-1": 181, "symmetry": "Ag", "relative_intensity": null, "raman_active": true, "kinetic_energy": "F 89%", "motion": "turns CuF₄ groups"}, {"frequency_cm-1": 186, "symmetry": "Bg", "relative_intensity": null, "raman_active": true, "kinetic_energy": "F 95%", "motion": "turns CuF₄ groups"}, {"frequency_cm-1": 190, "symmetry": "Bu (⊥ b)", "relative_intensity": 33, "raman_active": false, "kinetic_energy": "F 67%, Cu 26%", "motion": "bends CuF₄ groups"}, {"frequency_cm-1": 194, "symmetry": "Au (∥ b)", "relative_intensity": 37, "raman_active": false, "kinetic_energy": "Na 45%, F 43%"}, {"frequency_cm-1": 202, "symmetry": "Ag", "relative_intensity": null, "raman_active": true, "kinetic_energy": "Na 65%, F 35%"}, {"frequency_cm-1": 204, "symmetry": "Bg", "relative_intensity": null, "raman_active": true, "kinetic_energy": "F 81%, Na 19%", "motion": "turns CuF₄ groups"}, {"frequency_cm-1": 214, "symmetry": "Bu (⊥ b)", "relative_intensity": 21, "raman_active": false, "kinetic_energy": "Na 45%, Cu 30%, F 25%"}, {"frequency_cm-1": 222, "symmetry": "Bg", "relative_intensity": null, "raman_active": true, "kinetic_energy": "Na 53%, F 47%"}, {"frequency_cm-1": 228, "symmetry": "Ag", "relative_intensity": null, "raman_active": true, "kinetic_energy": "F 66%, Na 34%", "motion": "turns CuF₄ groups"}, {"frequency_cm-1": 230, "symmetry": "Au (∥ b)", "relative_intensity": 0, "raman_active": false, "kinetic_energy": "F 92%", "motion": "bends CuF₄ groups"}, {"frequency_cm-1": 231, "symmetry": "Bu (⊥ b)", "relative_intensity": 77, "raman_active": false, "kinetic_energy": "F 64%, Na 31%", "motion": "bends CuF₄ groups"}, {"frequency_cm-1": 258, "symmetry": "Au (∥ b)", "relative_intensity": 24, "raman_active": false, "kinetic_energy": "F 51%, Na 34%, Cu 16%", "motion": "bends CuF₄ groups"}, {"frequency_cm-1": 272, "symmetry": "Bg", "relative_intensity": null, "raman_active": true, "kinetic_energy": "Na 99%"}, {"frequency_cm-1": 284, "symmetry": "Bu (⊥ b)", "relative_intensity": 2, "raman_active": false, "kinetic_energy": "F 83%", "motion": "bends CuF₄ groups"}, {"frequency_cm-1": 291, "symmetry": "Au (∥ b)", "relative_intensity": 1, "raman_active": false, "kinetic_energy": "Na 53%, F 37%"}, {"frequency_cm-1": 318, "symmetry": "Ag", "relative_intensity": null, "raman_active": true, "kinetic_energy": "F 78%, Na 22%"}, {"frequency_cm-1": 319, "symmetry": "Bu (⊥ b)", "relative_intensity": 62, "raman_active": false, "kinetic_energy": "F 71%, Na 26%", "motion": "bends CuF₄ groups"}, {"frequency_cm-1": 320, "symmetry": "Au (∥ b)", "relative_intensity": 4, "raman_active": false, "kinetic_energy": "F 84%", "motion": "bends CuF₄ groups"}, {"frequency_cm-1": 323, "symmetry": "Bg", "relative_intensity": null, "raman_active": true, "kinetic_energy": "F 95%", "motion": "bends CuF₄ groups"}, {"frequency_cm-1": 324, "symmetry": "Ag", "relative_intensity": null, "raman_active": true, "kinetic_energy": "F 95%", "motion": "stretches Cu–F antisymmetrically"}, {"frequency_cm-1": 369, "symmetry": "Bg", "relative_intensity": null, "raman_active": true, "kinetic_energy": "F 96%", "motion": "stretches Cu–F antisymmetrically"}, {"frequency_cm-1": 426, "symmetry": "Au (∥ b)", "relative_intensity": 29, "raman_active": false, "kinetic_energy": "F 65%, Cu 35%", "motion": "stretches Cu–F antisymmetrically"}, {"frequency_cm-1": 431, "symmetry": "Bu (⊥ b)", "relative_intensity": 100, "raman_active": false, "kinetic_energy": "F 66%, Cu 34%", "motion": "stretches Cu–F antisymmetrically"}, {"frequency_cm-1": 460, "symmetry": "Ag", "relative_intensity": null, "raman_active": true, "kinetic_energy": "F 100%", "motion": "stretches Cu–F symmetrically"}, {"frequency_cm-1": 473, "symmetry": "Bg", "relative_intensity": null, "raman_active": true, "kinetic_energy": "F 95%", "motion": "stretches Cu–F symmetrically"}, {"frequency_cm-1": 484, "symmetry": "Au (∥ b)", "relative_intensity": 58, "raman_active": false, "kinetic_energy": "F 67%, Cu 32%", "motion": "stretches Cu–F antisymmetrically"}, {"frequency_cm-1": 515, "symmetry": "Bu (⊥ b)", "relative_intensity": 4, "raman_active": false, "kinetic_energy": "F 65%, Cu 35%", "motion": "stretches Cu–F antisymmetrically"}]}, "structure": {"cell": {"a": 3.271, "b": 9.197, "c": 5.592, "beta": 92.47}, "sites": [["Na", "4e", 0.4847, 0.1825, 0.5828], ["Cu", "2a", 0, 0, 0], ["F", "4e", 0.0103, 0.6918, 0.6254], ["F", "4e", 0.4243, 0.0503, 0.2354]], "relaxed_in": "r²SCAN", "starting_structure": "a measured one from the Crystallography Open Database"}, "ground_state": {"method": "r²SCAN", "program": "dft", "energy_above_hull_meV_per_atom": 0, "magnetic_order": "ferromagnetic", "kind_of_order_is_decided_in_this_method": false}, "notes_on_the_results": {"notes": ["The Born charges, as means over directions and each element's atoms, are 1.07 for Na, 1.85 for Cu and −1.00 for F. A line's dipole needn't follow from the mean Born charges, since their principal values run from 1.44 to 2.15 for Cu and from −1.33 to −0.73 for F.", "The remaining notes are on the crystal's structure and ground state.", "Learned potentials relaxed some other structures of this formula and put them higher, and DFT didn't calculate them, so one may still be lower.", "The magnetic order is undecided, since the lowest states are too close to rank with confidence.", "The gap depends on the order: in r²SCAN and on the same k-points, another state, with opposed spins and no net moment, has a gap that is 0.11 eV wider.", "Without a U, the gap in r²SCAN of a compound with moments on an open d shell can be several times too narrow."]}, "run_times": {"this_property": ["r²SCAN finite-difference Γ-point phonons with their ground state (14 atoms, 108 k-points, spin-polarised): 2.4 min on 16 vCPUs (AMD EPYC).", "r²SCAN single point with Berry-phase polarisation, 22 runs (14 atoms, 216 k-points, spin-polarised): 14 to 27 s each on 16 vCPUs (AMD EPYC), summing to 8.3 min.", "HSE06 single point (14 atoms, 24 k-points, spin-polarised): 26 s on 16 vCPUs (AMD EPYC).", "HSE06 DFPT permittivity and Born charges with their ground state (14 atoms, 24 k-points, further k-points of its own for the field's response, spin-polarised): 4.5 min on 16 vCPUs (AMD EPYC).", "Together these used 4.2 vCPU-hours."]}}